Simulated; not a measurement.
{"material": "amorphous Lu₀.₇Zr₀.₃O₁.₆₅ on 4H-SiC", "family": "amorphous insulators on GaN and silicon carbide", "design": {"channel": "4H-SiC", "host": "Lu", "guest": "Zr", "share": 0.3, "nitrogen": 0}, "what": "one periodic stack of amorphous Lu₀.₇Zr₀.₃O₁.₆₅ and 4H-SiC(0001), with two interfaces", "formula": "Lu24Zr10C120H24O68Si120", "method": "Quenched from the melt with the learned potential PET-MAD, and partly relaxed in r²SCAN with the channel's inner planes held. The barriers use this stack's line-up, HSE06 edges for the channel, and dielectric-dependent PBE0 edges for the vibrating glass. The channel is two mirrored halves, whose backs are capped with hydrogen and face each other across a gap.", "check_against_measurements": {"summary": "Barriers for holes were compared with 18 photoemission values from three groups, mostly of simple oxides on GaN. A change of insulator within one group's values was 0.63 eV off, against 1.03 eV for predicting no change, but among the metal oxides alone it was hardly better than predicting no change. Barriers for electrons failed the same check (1.6 eV off, no better than no change), and oxynitrides, the interface's own dipole and the other properties are unchecked.", "properties": {"barrier for holes": {"bar": "missed, with an error in a change of 0.63 eV, where 0.5 was allowed and predicting no change gives 1.03", "least_change_taken_as_resolved": "0.65 eV"}}, "failed": {"barrier for electrons": "an error in a change of 1.63 eV, against a bar of 0.50 and 1.60 for predicting no change"}}, "known_limit": "Against 12 measured cases on GaN and SiC, ten of this method's conduction edges were within about 0.8 eV, as often high as low. MgO's was about 3 eV too low, and that of an oxide of Al and Ti 1.5 eV too high. So a change in the barrier for electrons between insulators was no better than predicting none.", "caveats": ["By our own rule, a cell is partly crystallised if its cations' strongest Bragg peak is over half a perfect crystal's. Glassy ones have 0.15 to 0.4 of it, and some lie between.", "The hybrid's gaps of these glasses can miss those of real films by about 2 eV either way. Silica's is 9.9 eV against a measured 8.9 (Afanas'ev and Stesmans, 2000), and MgO's barriers on GaN are 2.3 eV for holes and 0.1 for electrons, against a measured 1.2 and 2.8 (Supardan and colleagues, 2019)."], "quench_ps": 14.4, "partly_crystallised": false, "strongest_bragg_peak_of_the_cations": 0.368, "barriers_ev": {"electrons": 0.456, "holes": 2.229}, "r2scan_gap_at_one_k_point_ev": 2.708, "largest_force_left_ev_angstrom": 0.048, "structure_from_learned_potential": {"lattice_angstrom": [[9.228, 5.328, 0.0], [-9.228, 5.328, 0.0], [0.0, 0.0, 44.27]], "sites_fractional": [["Si", 0.9931, 0.4996, 0.6183], ["Si", 0.1662, 0.8358, 0.6196], ["Si", 0.0113, 0.0047, 0.6188], ["Si", 0.1643, 0.3352, 0.6183], ["Si", 0.3221, 0.6623, 0.619], ["Si", 0.3367, 0.1743, 0.6184], ["Si", 0.4992, 0.5042, 0.6188], ["Si", 0.6575, 0.833, 0.6169], ["Si", 0.4933, 0.9952, 0.6196], ["Si", 0.6663, 0.3406, 0.62], ["Si", 0.8335, 0.677, 0.6197], ["Si", 0.8323, 0.1637, 0.6212], ["C", 0.1606, 0.667, 0.6047], ["C", 0.3323, 0.0037, 0.6052], ["C", 0.1698, 0.1722, 0.6042], ["C", 0.3311, 0.5007, 0.6046], ["C", 0.4908, 0.8305, 0.6039], ["C", 0.5014, 0.3386, 0.6047], ["C", 0.6646, 0.6692, 0.6045], ["C", 0.8353, 0.9994, 0.6062], ["C", 0.6652, 0.1677, 0.6071], ["C", 0.8302, 0.506, 0.6053], ["C", 0.0017, 0.8359, 0.6045], ["C", 0.9959, 0.3318, 0.6052], ["Si", 0.1656, 0.667, 0.5622], ["Si", 0.3332, 0.0006, 0.5624], ["Si", 0.1672, 0.1675, 0.5618], ["Si", 0.3331, 0.5002, 0.562], ["Si", 0.4979, 0.8327, 0.5618], ["Si", 0.5004, 0.3341, 0.5621], ["Si", 0.6664, 0.6667, 0.562], ["Si", 0.8341, 0.0002, 0.5626], ["Si", 0.6666, 0.167, 0.5632], ["Si", 0.8326, 0.5013, 0.5624], ["Si", 0.0002, 0.8334, 0.5621], ["Si", 0.9989, 0.3326, 0.5624], ["C", 0.1667, 0.5, 0.548], ["C", 0.3333, 0.8333, 0.548], ["C", 0.1667, 1.0, 0.548], ["C", 0.3333, 0.3333, 0.548], ["C", 0.5, 0.6667, 0.548], ["C", 0.5, 0.1667, 0.548], ["C", 0.6667, 0.5, 0.548], ["C", 0.8333, 0.8333, 0.548], ["C", 0.6667, 1.0, 0.548], ["C", 0.8333, 0.3333, 0.548], ["C", 0.0, 0.6667, 0.548], ["C", 0.0, 0.1667, 0.548], ["Si", 0.1667, 0.5, 0.5053], ["Si", 0.3333, 0.8333, 0.5053], ["Si", 0.1667, 1.0, 0.5053], ["Si", 0.3333, 0.3333, 0.5053], ["Si", 0.5, 0.6667, 0.5053], ["Si", 0.5, 0.1667, 0.5053], ["Si", 0.6667, 0.5, 0.5053], ["Si", 0.8333, 0.8333, 0.5053], ["Si", 0.6667, 1.0, 0.5053], ["Si", 0.8333, 0.3333, 0.5053], ["Si", 0.0, 0.6667, 0.5053], ["Si", 0.0, 0.1667, 0.5053], ["C", 0.1667, 0.6667, 0.491], ["C", 0.3333, 0.0, 0.491], ["C", 0.1667, 0.1667, 0.491], ["C", 0.3333, 0.5, 0.491], ["C", 0.5, 0.8333, 0.491], ["C", 0.5, 0.3333, 0.491], ["C", 0.6667, 0.6667, 0.491], ["C", 0.8333, 0.0, 0.491], ["C", 0.6667, 0.1667, 0.491], ["C", 0.8333, 0.5, 0.491], ["C", 0.0, 0.8333, 0.491], ["C", 0.0, 0.3333, 0.491], ["Si", 0.1667, 0.6667, 0.4484], ["Si", 0.3333, 0.0, 0.4484], ["Si", 0.1667, 0.1667, 0.4484], ["Si", 0.3333, 0.5, 0.4484], ["Si", 0.5, 0.8333, 0.4484], ["Si", 0.5, 0.3333, 0.4484], ["Si", 0.6667, 0.6667, 0.4484], ["Si", 0.8333, 0.0, 0.4484], ["Si", 0.6667, 0.1667, 0.4484], ["Si", 0.8333, 0.5, 0.4484], ["Si", 0.0, 0.8333, 0.4484], ["Si", 0.0, 0.3333, 0.4484], ["C", 1.0, 0.5, 0.4343], ["C", 0.1667, 0.8333, 0.4343], ["C", 0.0, 0.0, 0.4343], ["C", 0.1667, 0.3333, 0.4343], ["C", 0.3333, 0.6667, 0.4343], ["C", 0.3333, 0.1667, 0.4343], ["C", 0.5, 0.5, 0.4343], ["C", 0.6667, 0.8333, 0.4343], ["C", 0.5, 1.0, 0.4343], ["C", 0.6667, 0.3333, 0.4343], ["C", 0.8333, 0.6667, 0.4343], ["C", 0.8333, 0.1667, 0.4343], ["Si", 1.0, 0.5, 0.3915], ["Si", 0.1667, 0.8333, 0.3915], ["Si", 0.0, 0.0, 0.3915], ["Si", 0.1667, 0.3333, 0.3915], ["Si", 0.3333, 0.6667, 0.3915], ["Si", 0.3333, 0.1667, 0.3915], ["Si", 0.5, 0.5, 0.3915], ["Si", 0.6667, 0.8333, 0.3915], ["Si", 0.5, 1.0, 0.3915], ["Si", 0.6667, 0.3333, 0.3915], ["Si", 0.8333, 0.6667, 0.3915], ["Si", 0.8333, 0.1667, 0.3915], ["C", 0.1667, 0.6667, 0.3773], ["C", 0.3333, 0.0, 0.3773], ["C", 0.1667, 0.1667, 0.3773], ["C", 0.3333, 0.5, 0.3773], ["C", 0.5, 0.8333, 0.3773], ["C", 0.5, 0.3333, 0.3773], ["C", 0.6667, 0.6667, 0.3773], ["C", 0.8333, 0.0, 0.3773], ["C", 0.6667, 0.1667, 0.3773], ["C", 0.8333, 0.5, 0.3773], ["C", 0.0, 0.8333, 0.3773], ["C", 0.0, 0.3333, 0.3773], ["H", 0.1667, 0.6667, 0.3531], ["H", 0.3333, 0.0, 0.3531], ["H", 0.1667, 0.1667, 0.3531], ["H", 0.3333, 0.5, 0.3531], ["H", 0.5, 0.8333, 0.3531], ["H", 0.5, 0.3333, 0.3531], ["H", 0.6667, 0.6667, 0.3531], ["H", 0.8333, 0.0, 0.3531], ["H", 0.6667, 0.1667, 0.3531], ["H", 0.8333, 0.5, 0.3531], ["H", 0.0, 0.8333, 0.3531], ["H", 0.0, 0.3333, 0.3531], ["Si", 0.0083, 0.5022, 0.9993], ["Si", 0.1733, 0.833, 0.0004], ["Si", 0.0011, 0.0088, 0.001], ["Si", 0.1684, 0.335, 0.9991], ["Si", 0.3396, 0.6717, 0.9995], ["Si", 0.3293, 0.1631, 0.9993], ["Si", 0.5037, 0.4997, 0.9974], ["Si", 0.6712, 0.8391, 0.0017], ["Si", 0.4999, 0.0039, 0.0006], ["Si", 0.6713, 0.3368, 0.0001], ["Si", 0.8391, 0.6731, 0.9999], ["Si", 0.8359, 0.1708, 0.0003], ["C", 0.1707, 0.6668, 0.0144], ["C", 0.3331, 0.0008, 0.0148], ["C", 0.1694, 0.171, 0.0146], ["C", 0.3381, 0.5022, 0.0123], ["C", 0.5029, 0.8371, 0.0147], ["C", 0.5007, 0.3328, 0.0128], ["C", 0.6691, 0.6674, 0.0133], ["C", 0.8351, 0.0053, 0.0155], ["C", 0.6695, 0.1705, 0.0143], ["C", 0.8397, 0.5049, 0.013], ["C", 0.0052, 0.8385, 0.0134], ["C", 0.0029, 0.3359, 0.0142], ["Si", 0.1673, 0.6664, 0.0569], ["Si", 0.333, 0.0002, 0.0571], ["Si", 0.1673, 0.1677, 0.0569], ["Si", 0.3345, 0.5002, 0.056], ["Si", 0.5002, 0.8339, 0.057], ["Si", 0.4997, 0.3332, 0.0562], ["Si", 0.6667, 0.6661, 0.0565], ["Si", 0.8336, 0.0013, 0.0575], ["Si", 0.6671, 0.1673, 0.0569], ["Si", 0.8347, 0.5009, 0.0565], ["Si", 0.001, 0.8342, 0.0566], ["Si", 0.0005, 0.3338, 0.0568], ["C", 0.1667, 0.5, 0.071], ["C", 0.3333, 0.8333, 0.071], ["C", 0.1667, 1.0, 0.071], ["C", 0.3333, 0.3333, 0.071], ["C", 0.5, 0.6667, 0.071], ["C", 0.5, 0.1667, 0.071], ["C", 0.6667, 0.5, 0.071], ["C", 0.8333, 0.8333, 0.071], ["C", 0.6667, 1.0, 0.071], ["C", 0.8333, 0.3333, 0.071], ["C", 0.0, 0.6667, 0.071], ["C", 0.0, 0.1667, 0.071], ["Si", 0.1667, 0.5, 0.1137], ["Si", 0.3333, 0.8333, 0.1137], ["Si", 0.1667, 1.0, 0.1137], ["Si", 0.3333, 0.3333, 0.1137], ["Si", 0.5, 0.6667, 0.1137], ["Si", 0.5, 0.1667, 0.1137], ["Si", 0.6667, 0.5, 0.1137], ["Si", 0.8333, 0.8333, 0.1137], ["Si", 0.6667, 1.0, 0.1137], ["Si", 0.8333, 0.3333, 0.1137], ["Si", 0.0, 0.6667, 0.1137], ["Si", 0.0, 0.1667, 0.1137], ["C", 0.1667, 0.6667, 0.128], ["C", 0.3333, 0.0, 0.128], ["C", 0.1667, 0.1667, 0.128], ["C", 0.3333, 0.5, 0.128], ["C", 0.5, 0.8333, 0.128], ["C", 0.5, 0.3333, 0.128], ["C", 0.6667, 0.6667, 0.128], ["C", 0.8333, 0.0, 0.128], ["C", 0.6667, 0.1667, 0.128], ["C", 0.8333, 0.5, 0.128], ["C", 0.0, 0.8333, 0.128], ["C", 0.0, 0.3333, 0.128], ["Si", 0.1667, 0.6667, 0.1706], ["Si", 0.3333, 0.0, 0.1706], ["Si", 0.1667, 0.1667, 0.1706], ["Si", 0.3333, 0.5, 0.1706], ["Si", 0.5, 0.8333, 0.1706], ["Si", 0.5, 0.3333, 0.1706], ["Si", 0.6667, 0.6667, 0.1706], ["Si", 0.8333, 0.0, 0.1706], ["Si", 0.6667, 0.1667, 0.1706], ["Si", 0.8333, 0.5, 0.1706], ["Si", 0.0, 0.8333, 0.1706], ["Si", 0.0, 0.3333, 0.1706], ["C", 1.0, 0.5, 0.1847], ["C", 0.1667, 0.8333, 0.1847], ["C", 0.0, 0.0, 0.1847], ["C", 0.1667, 0.3333, 0.1847], ["C", 0.3333, 0.6667, 0.1847], ["C", 0.3333, 0.1667, 0.1847], ["C", 0.5, 0.5, 0.1847], ["C", 0.6667, 0.8333, 0.1847], ["C", 0.5, 1.0, 0.1847], ["C", 0.6667, 0.3333, 0.1847], ["C", 0.8333, 0.6667, 0.1847], ["C", 0.8333, 0.1667, 0.1847], ["Si", 1.0, 0.5, 0.2275], ["Si", 0.1667, 0.8333, 0.2275], ["Si", 0.0, 0.0, 0.2275], ["Si", 0.1667, 0.3333, 0.2275], ["Si", 0.3333, 0.6667, 0.2275], ["Si", 0.3333, 0.1667, 0.2275], ["Si", 0.5, 0.5, 0.2275], ["Si", 0.6667, 0.8333, 0.2275], ["Si", 0.5, 1.0, 0.2275], ["Si", 0.6667, 0.3333, 0.2275], ["Si", 0.8333, 0.6667, 0.2275], ["Si", 0.8333, 0.1667, 0.2275], ["C", 0.1667, 0.6667, 0.2417], ["C", 0.3333, 0.0, 0.2417], ["C", 0.1667, 0.1667, 0.2417], ["C", 0.3333, 0.5, 0.2417], ["C", 0.5, 0.8333, 0.2417], ["C", 0.5, 0.3333, 0.2417], ["C", 0.6667, 0.6667, 0.2417], ["C", 0.8333, 0.0, 0.2417], ["C", 0.6667, 0.1667, 0.2417], ["C", 0.8333, 0.5, 0.2417], ["C", 0.0, 0.8333, 0.2417], ["C", 0.0, 0.3333, 0.2417], ["H", 0.1667, 0.6667, 0.2659], ["H", 0.3333, 0.0, 0.2659], ["H", 0.1667, 0.1667, 0.2659], ["H", 0.3333, 0.5, 0.2659], ["H", 0.5, 0.8333, 0.2659], ["H", 0.5, 0.3333, 0.2659], ["H", 0.6667, 0.6667, 0.2659], ["H", 0.8333, 0.0, 0.2659], ["H", 0.6667, 0.1667, 0.2659], ["H", 0.8333, 0.5, 0.2659], ["H", 0.0, 0.8333, 0.2659], ["H", 0.0, 0.3333, 0.2659], ["O", 0.9831, 0.4017, 0.7825], ["O", 0.0423, 0.9302, 0.8541], ["Lu", 0.1217, 0.965, 0.8098], ["Lu", 0.6472, 0.1661, 0.6792], ["O", 0.0722, 0.5835, 0.7156], ["Lu", 0.9207, 0.7253, 0.874], ["O", 0.1521, 0.3288, 0.9625], ["O", 0.7107, 0.5385, 0.9024], ["O", 0.9024, 0.9527, 0.7218], ["O", 0.8163, 0.1074, 0.9046], ["O", 0.1828, 0.9109, 0.7256], ["O", 0.9789, 0.4849, 0.6547], ["O", 0.0362, 0.6977, 0.9114], ["O", 0.6661, 0.3506, 0.6573], ["Zr", 0.0903, 0.4569, 0.687], ["O", 0.8366, 0.1748, 0.9628], ["O", 0.6386, 0.8342, 0.6533], ["O", 0.0849, 0.1222, 0.7918], ["O", 0.6253, 0.6849, 0.7821], ["O", 0.202, 0.5064, 0.91], ["Zr", 0.5256, 0.2732, 0.7379], ["Lu", 0.6665, 0.6931, 0.9327], ["O", 0.1757, 0.8208, 0.963], ["Lu", 0.0288, 0.7205, 0.7446], ["Lu", 0.0377, 0.8839, 0.9404], ["O", 0.3349, 0.0518, 0.8302], ["O", 0.7288, 0.8708, 0.8508], ["O", 0.579, 0.1649, 0.9079], ["Lu", 0.9144, 0.02, 0.874], ["O", 0.4096, 0.3037, 0.8907], ["Lu", 0.6392, 0.9935, 0.9364], ["O", 0.3179, 0.1516, 0.9623], ["O", 0.2978, 0.5158, 0.7067], ["O", 0.4955, 0.0112, 0.9645], ["O", 0.8321, 0.7041, 0.6565], ["Lu", 0.0481, 0.1392, 0.7437], ["Lu", 0.1707, 0.5221, 0.7536], ["O", 0.2966, 0.6435, 0.6555], ["O", 0.6815, 0.85, 0.9651], ["O", 0.7074, 0.2786, 0.721], ["Zr", 0.235, 0.0124, 0.6866], ["O", 0.5791, 0.0162, 0.8575], ["Lu", 0.5087, 0.7872, 0.868], ["Lu", 0.7979, 0.2454, 0.7608], ["O", 0.2583, 0.4328, 0.7819], ["O", 0.8101, 0.0526, 0.7704], ["Lu", 0.4709, 0.7401, 0.6872], ["O", 0.2263, 0.736, 0.7656], ["Lu", 0.6725, 0.9686, 0.8145], ["Zr", 0.7533, 0.2157, 0.875], ["Zr", 0.5945, 0.4543, 0.8612], ["O", 0.5078, 0.4045, 0.8174], ["Lu", 0.8534, 0.5057, 0.9338], ["Lu", 0.4918, 0.2838, 0.9355], ["Lu", 0.6975, 0.8376, 0.7458], ["O", 0.6815, 0.3491, 0.9628], ["Zr", 0.3317, 0.3608, 0.6852], ["O", 0.3756, 0.1387, 0.7688], ["Lu", 0.4288, 0.5608, 0.8109], ["O", 0.0963, 0.2167, 0.8995], ["O", 0.019, 0.5006, 0.9612], ["O", 0.5037, 0.4122, 0.7133], ["O", 0.5665, 0.7938, 0.9128], ["O", 0.0153, 0.3066, 0.7241], ["O", 0.7811, 0.5894, 0.8399], ["O", 0.341, 0.6847, 0.9629], ["O", 0.166, 0.3396, 0.656], ["O", 0.6624, 0.3565, 0.7755], ["Lu", 0.3862, 0.936, 0.7507], ["O", 0.3408, 0.1923, 0.6558], ["O", 0.8714, 0.1784, 0.8421], ["O", 0.337, 0.8367, 0.8953], ["O", 0.9956, 0.0183, 0.9647], ["O", 0.6538, 0.7231, 0.7033], ["O", 0.5166, 0.496, 0.9597], ["O", 0.1747, 0.8511, 0.6564], ["O", 0.2145, 0.1792, 0.7096], ["O", 0.8254, 0.1479, 0.6587], ["O", 0.5827, 0.0834, 0.7866], ["O", 0.2191, 0.4053, 0.8438], ["Lu", 0.0641, 0.294, 0.8107], ["Zr", 0.5061, 0.2076, 0.8075], ["O", 0.4808, 0.5645, 0.8651], ["O", 0.877, 0.8463, 0.9066], ["O", 0.4977, 0.5052, 0.6561], ["Lu", 0.7538, 0.5896, 0.789], ["Lu", 0.4111, 0.0453, 0.8749], ["Lu", 0.7089, 0.5592, 0.6927], ["O", 0.8977, 0.3789, 0.903], ["O", 0.4847, 0.9811, 0.6564], ["O", 0.6177, 0.275, 0.8505], ["O", 0.4662, 0.7713, 0.8198], ["Lu", 0.8365, 0.9093, 0.677], ["O", 0.039, 0.0109, 0.6556], ["O", 0.801, 0.6049, 0.7369], ["O", 0.9725, 0.7709, 0.7879], ["Zr", 0.2257, 0.6965, 0.9287], ["Zr", 0.0036, 0.2912, 0.9306], ["Zr", 0.2756, 0.3976, 0.8845], ["O", 0.5239, 0.8723, 0.7273], ["O", 0.8499, 0.6861, 0.9617], ["O", 0.4409, 0.0977, 0.7083]]}, "structure_after_r2scan": {"lattice_angstrom": [[9.228, 5.328, 0.0], [-9.228, 5.328, 0.0], [0.0, 0.0, 44.27]], "sites_fractional": [["Si", 0.9974, 0.4994, 0.6193], ["Si", 0.161, 0.8323, 0.6185], ["Si", 0.0022, 0.0034, 0.6184], ["Si", 0.1646, 0.3333, 0.6179], ["Si", 0.3273, 0.6661, 0.6195], ["Si", 0.3312, 0.1673, 0.6176], ["Si", 0.4939, 0.499, 0.6199], ["Si", 0.6612, 0.8364, 0.6196], ["Si", 0.4885, 0.996, 0.6187], ["Si", 0.6641, 0.3349, 0.6196], ["Si", 0.8315, 0.6657, 0.6192], ["Si", 0.8374, 0.1702, 0.62], ["C", 0.1624, 0.6664, 0.6049], ["C", 0.3278, 0.9997, 0.604], ["C", 0.1666, 0.1688, 0.6039], ["C", 0.3306, 0.5006, 0.6048], ["C", 0.4952, 0.8335, 0.605], ["C", 0.4988, 0.335, 0.6052], ["C", 0.663, 0.6672, 0.6064], ["C", 0.8317, 0.0013, 0.6056], ["C", 0.664, 0.1653, 0.6068], ["C", 0.8307, 0.4995, 0.6052], ["C", 0.9958, 0.8327, 0.6046], ["C", 0.9992, 0.3343, 0.6045], ["Si", 0.1658, 0.6664, 0.5624], ["Si", 0.3322, 0.9997, 0.5618], ["Si", 0.1667, 0.167, 0.5617], ["Si", 0.333, 0.5001, 0.5623], ["Si", 0.4992, 0.8333, 0.5624], ["Si", 0.5, 0.3339, 0.5623], ["Si", 0.6658, 0.6667, 0.5628], ["Si", 0.8328, 0.0002, 0.5626], ["Si", 0.6663, 0.1661, 0.5629], ["Si", 0.833, 0.5, 0.5624], ["Si", 0.9991, 0.8328, 0.5621], ["Si", 0.9999, 0.3334, 0.5621], ["C", 0.1667, 0.5, 0.548], ["C", 0.3333, 0.8333, 0.548], ["C", 0.1667, 1.0, 0.548], ["C", 0.3333, 0.3333, 0.548], ["C", 0.5, 0.6667, 0.548], ["C", 0.5, 0.1667, 0.548], ["C", 0.6667, 0.5, 0.548], ["C", 0.8333, 0.8333, 0.548], ["C", 0.6667, 1.0, 0.548], ["C", 0.8333, 0.3333, 0.548], ["C", 0.0, 0.6667, 0.548], ["C", 0.0, 0.1667, 0.548], ["Si", 0.1667, 0.5, 0.5053], ["Si", 0.3333, 0.8333, 0.5053], ["Si", 0.1667, 1.0, 0.5053], ["Si", 0.3333, 0.3333, 0.5053], ["Si", 0.5, 0.6667, 0.5053], ["Si", 0.5, 0.1667, 0.5053], ["Si", 0.6667, 0.5, 0.5053], ["Si", 0.8333, 0.8333, 0.5053], ["Si", 0.6667, 1.0, 0.5053], ["Si", 0.8333, 0.3333, 0.5053], ["Si", 0.0, 0.6667, 0.5053], ["Si", 0.0, 0.1667, 0.5053], ["C", 0.1667, 0.6667, 0.491], ["C", 0.3333, 0.0, 0.491], ["C", 0.1667, 0.1667, 0.491], ["C", 0.3333, 0.5, 0.491], ["C", 0.5, 0.8333, 0.491], ["C", 0.5, 0.3333, 0.491], ["C", 0.6667, 0.6667, 0.491], ["C", 0.8333, 0.0, 0.491], ["C", 0.6667, 0.1667, 0.491], ["C", 0.8333, 0.5, 0.491], ["C", 0.0, 0.8333, 0.491], ["C", 0.0, 0.3333, 0.491], ["Si", 0.1667, 0.6667, 0.4484], ["Si", 0.3333, 0.0, 0.4484], ["Si", 0.1667, 0.1667, 0.4484], ["Si", 0.3333, 0.5, 0.4484], ["Si", 0.5, 0.8333, 0.4484], ["Si", 0.5, 0.3333, 0.4484], ["Si", 0.6667, 0.6667, 0.4484], ["Si", 0.8333, 0.0, 0.4484], ["Si", 0.6667, 0.1667, 0.4484], ["Si", 0.8333, 0.5, 0.4484], ["Si", 0.0, 0.8333, 0.4484], ["Si", 0.0, 0.3333, 0.4484], ["C", 1.0, 0.5, 0.4343], ["C", 0.1667, 0.8333, 0.4343], ["C", 0.0, 0.0, 0.4343], ["C", 0.1667, 0.3333, 0.4343], ["C", 0.3333, 0.6667, 0.4343], ["C", 0.3333, 0.1667, 0.4343], ["C", 0.5, 0.5, 0.4343], ["C", 0.6667, 0.8333, 0.4343], ["C", 0.5, 1.0, 0.4343], ["C", 0.6667, 0.3333, 0.4343], ["C", 0.8333, 0.6667, 0.4343], ["C", 0.8333, 0.1667, 0.4343], ["Si", 1.0, 0.5, 0.3915], ["Si", 0.1667, 0.8333, 0.3915], ["Si", 0.0, 0.0, 0.3915], ["Si", 0.1667, 0.3333, 0.3915], ["Si", 0.3333, 0.6667, 0.3915], ["Si", 0.3333, 0.1667, 0.3915], ["Si", 0.5, 0.5, 0.3915], ["Si", 0.6667, 0.8333, 0.3915], ["Si", 0.5, 1.0, 0.3915], ["Si", 0.6667, 0.3333, 0.3915], ["Si", 0.8333, 0.6667, 0.3915], ["Si", 0.8333, 0.1667, 0.3915], ["C", 0.1667, 0.6667, 0.3773], ["C", 0.3333, 0.0, 0.3773], ["C", 0.1667, 0.1667, 0.3773], ["C", 0.3333, 0.5, 0.3773], ["C", 0.5, 0.8333, 0.3773], ["C", 0.5, 0.3333, 0.3773], ["C", 0.6667, 0.6667, 0.3773], ["C", 0.8333, 0.0, 0.3773], ["C", 0.6667, 0.1667, 0.3773], ["C", 0.8333, 0.5, 0.3773], ["C", 0.0, 0.8333, 0.3773], ["C", 0.0, 0.3333, 0.3773], ["H", 0.1667, 0.6667, 0.3531], ["H", 0.3333, 0.0, 0.3531], ["H", 0.1667, 0.1667, 0.3531], ["H", 0.3333, 0.5, 0.3531], ["H", 0.5, 0.8333, 0.3531], ["H", 0.5, 0.3333, 0.3531], ["H", 0.6667, 0.6667, 0.3531], ["H", 0.8333, 0.0, 0.3531], ["H", 0.6667, 0.1667, 0.3531], ["H", 0.8333, 0.5, 0.3531], ["H", 0.0, 0.8333, 0.3531], ["H", 0.0, 0.3333, 0.3531], ["Si", 0.0089, 0.4991, 0.9997], ["Si", 0.1745, 0.8295, 0.9996], ["Si", 0.0007, 0.0052, 0.0001], ["Si", 0.1671, 0.3311, 0.9997], ["Si", 0.3392, 0.668, 0.9996], ["Si", 0.3275, 0.1599, 0.9999], ["Si", 0.502, 0.4954, 0.9978], ["Si", 0.6718, 0.8321, 0.0015], ["Si", 0.5007, 0.0037, 0.0004], ["Si", 0.6702, 0.3336, 0.0008], ["Si", 0.8377, 0.6668, 0.9999], ["Si", 0.8342, 0.1654, 0.0003], ["C", 0.1712, 0.6645, 0.0145], ["C", 0.3333, 0.9977, 0.0147], ["C", 0.1675, 0.1672, 0.0147], ["C", 0.3366, 0.4991, 0.0127], ["C", 0.504, 0.8356, 0.0137], ["C", 0.4997, 0.3292, 0.0133], ["C", 0.6689, 0.6628, 0.0139], ["C", 0.8347, 0.0006, 0.0152], ["C", 0.6694, 0.1677, 0.0145], ["C", 0.8394, 0.5008, 0.0133], ["C", 0.0051, 0.8351, 0.0126], ["C", 0.0011, 0.3316, 0.0142], ["Si", 0.1674, 0.6662, 0.0569], ["Si", 0.333, 0.9994, 0.057], ["Si", 0.1668, 0.1669, 0.0569], ["Si", 0.334, 0.4996, 0.0561], ["Si", 0.5004, 0.8339, 0.0566], ["Si", 0.4994, 0.3324, 0.0564], ["Si", 0.6668, 0.6654, 0.0566], ["Si", 0.8337, 0.0005, 0.0572], ["Si", 0.6671, 0.1667, 0.057], ["Si", 0.8346, 0.5002, 0.0566], ["Si", 0.0012, 0.8339, 0.0563], ["Si", 0.0, 0.333, 0.0568], ["C", 0.1667, 0.5, 0.071], ["C", 0.3333, 0.8333, 0.071], ["C", 0.1667, 1.0, 0.071], ["C", 0.3333, 0.3333, 0.071], ["C", 0.5, 0.6667, 0.071], ["C", 0.5, 0.1667, 0.071], ["C", 0.6667, 0.5, 0.071], ["C", 0.8333, 0.8333, 0.071], ["C", 0.6667, 1.0, 0.071], ["C", 0.8333, 0.3333, 0.071], ["C", 0.0, 0.6667, 0.071], ["C", 0.0, 0.1667, 0.071], ["Si", 0.1667, 0.5, 0.1137], ["Si", 0.3333, 0.8333, 0.1137], ["Si", 0.1667, 1.0, 0.1137], ["Si", 0.3333, 0.3333, 0.1137], ["Si", 0.5, 0.6667, 0.1137], ["Si", 0.5, 0.1667, 0.1137], ["Si", 0.6667, 0.5, 0.1137], ["Si", 0.8333, 0.8333, 0.1137], ["Si", 0.6667, 1.0, 0.1137], ["Si", 0.8333, 0.3333, 0.1137], ["Si", 0.0, 0.6667, 0.1137], ["Si", 0.0, 0.1667, 0.1137], ["C", 0.1667, 0.6667, 0.128], ["C", 0.3333, 0.0, 0.128], ["C", 0.1667, 0.1667, 0.128], ["C", 0.3333, 0.5, 0.128], ["C", 0.5, 0.8333, 0.128], ["C", 0.5, 0.3333, 0.128], ["C", 0.6667, 0.6667, 0.128], ["C", 0.8333, 0.0, 0.128], ["C", 0.6667, 0.1667, 0.128], ["C", 0.8333, 0.5, 0.128], ["C", 0.0, 0.8333, 0.128], ["C", 0.0, 0.3333, 0.128], ["Si", 0.1667, 0.6667, 0.1706], ["Si", 0.3333, 0.0, 0.1706], ["Si", 0.1667, 0.1667, 0.1706], ["Si", 0.3333, 0.5, 0.1706], ["Si", 0.5, 0.8333, 0.1706], ["Si", 0.5, 0.3333, 0.1706], ["Si", 0.6667, 0.6667, 0.1706], ["Si", 0.8333, 0.0, 0.1706], ["Si", 0.6667, 0.1667, 0.1706], ["Si", 0.8333, 0.5, 0.1706], ["Si", 0.0, 0.8333, 0.1706], ["Si", 0.0, 0.3333, 0.1706], ["C", 1.0, 0.5, 0.1847], ["C", 0.1667, 0.8333, 0.1847], ["C", 0.0, 0.0, 0.1847], ["C", 0.1667, 0.3333, 0.1847], ["C", 0.3333, 0.6667, 0.1847], ["C", 0.3333, 0.1667, 0.1847], ["C", 0.5, 0.5, 0.1847], ["C", 0.6667, 0.8333, 0.1847], ["C", 0.5, 1.0, 0.1847], ["C", 0.6667, 0.3333, 0.1847], ["C", 0.8333, 0.6667, 0.1847], ["C", 0.8333, 0.1667, 0.1847], ["Si", 1.0, 0.5, 0.2275], ["Si", 0.1667, 0.8333, 0.2275], ["Si", 0.0, 0.0, 0.2275], ["Si", 0.1667, 0.3333, 0.2275], ["Si", 0.3333, 0.6667, 0.2275], ["Si", 0.3333, 0.1667, 0.2275], ["Si", 0.5, 0.5, 0.2275], ["Si", 0.6667, 0.8333, 0.2275], ["Si", 0.5, 1.0, 0.2275], ["Si", 0.6667, 0.3333, 0.2275], ["Si", 0.8333, 0.6667, 0.2275], ["Si", 0.8333, 0.1667, 0.2275], ["C", 0.1667, 0.6667, 0.2417], ["C", 0.3333, 0.0, 0.2417], ["C", 0.1667, 0.1667, 0.2417], ["C", 0.3333, 0.5, 0.2417], ["C", 0.5, 0.8333, 0.2417], ["C", 0.5, 0.3333, 0.2417], ["C", 0.6667, 0.6667, 0.2417], ["C", 0.8333, 0.0, 0.2417], ["C", 0.6667, 0.1667, 0.2417], ["C", 0.8333, 0.5, 0.2417], ["C", 0.0, 0.8333, 0.2417], ["C", 0.0, 0.3333, 0.2417], ["H", 0.1667, 0.6667, 0.2659], ["H", 0.3333, 0.0, 0.2659], ["H", 0.1667, 0.1667, 0.2659], ["H", 0.3333, 0.5, 0.2659], ["H", 0.5, 0.8333, 0.2659], ["H", 0.5, 0.3333, 0.2659], ["H", 0.6667, 0.6667, 0.2659], ["H", 0.8333, 0.0, 0.2659], ["H", 0.6667, 0.1667, 0.2659], ["H", 0.8333, 0.5, 0.2659], ["H", 0.0, 0.8333, 0.2659], ["H", 0.0, 0.3333, 0.2659], ["O", 0.9796, 0.3357, 0.7795], ["O", 0.0465, 0.8965, 0.8526], ["Lu", 0.1298, 0.9252, 0.8087], ["Lu", 0.6576, 0.1531, 0.6784], ["O", 0.0288, 0.5072, 0.7194], ["Lu", 0.9211, 0.6933, 0.8744], ["O", 0.1488, 0.3201, 0.9631], ["O", 0.716, 0.5134, 0.9019], ["O", 0.93, 0.87, 0.7236], ["O", 0.8159, 0.0647, 0.9049], ["O", 0.2118, 0.8565, 0.7204], ["O", 0.9927, 0.4872, 0.656], ["O", 0.0356, 0.6685, 0.9115], ["O", 0.6626, 0.334, 0.6571], ["Zr", 0.039, 0.3805, 0.6872], ["O", 0.8302, 0.16, 0.9627], ["O", 0.6567, 0.8418, 0.6571], ["O", 0.085, 0.0768, 0.7895], ["O", 0.6399, 0.6599, 0.7885], ["O", 0.2031, 0.4694, 0.9091], ["Zr", 0.5242, 0.2382, 0.7391], ["Lu", 0.6628, 0.6645, 0.9329], ["O", 0.179, 0.8145, 0.9624], ["Lu", 0.0255, 0.6924, 0.7419], ["Lu", 0.0317, 0.8655, 0.9411], ["O", 0.3416, 0.0139, 0.8292], ["O", 0.7281, 0.8295, 0.8502], ["O", 0.5815, 0.1124, 0.9068], ["Lu", 0.918, 0.986, 0.8725], ["O", 0.4167, 0.2567, 0.892], ["Lu", 0.635, 0.9663, 0.9365], ["O", 0.3112, 0.1419, 0.9632], ["O", 0.2583, 0.4541, 0.7076], ["O", 0.5026, 0.023, 0.9636], ["O", 0.832, 0.6645, 0.6568], ["Lu", 0.035, 0.0761, 0.7421], ["Lu", 0.1728, 0.49, 0.7534], ["O", 0.3248, 0.665, 0.6558], ["O", 0.683, 0.8311, 0.965], ["O", 0.7196, 0.2867, 0.7175], ["Zr", 0.2832, 0.9852, 0.6853], ["O", 0.5811, 0.9751, 0.8549], ["Lu", 0.5074, 0.7494, 0.8682], ["Lu", 0.7987, 0.1932, 0.7556], ["O", 0.2622, 0.3992, 0.7821], ["O", 0.8061, 0.987, 0.7644], ["Lu", 0.4702, 0.6757, 0.6881], ["O", 0.2134, 0.695, 0.766], ["Lu", 0.6619, 0.8888, 0.8096], ["Zr", 0.7587, 0.1732, 0.874], ["Zr", 0.5983, 0.4118, 0.8627], ["O", 0.5222, 0.3661, 0.8172], ["Lu", 0.8532, 0.4776, 0.9335], ["Lu", 0.4919, 0.2093, 0.9373], ["Lu", 0.7094, 0.7619, 0.7456], ["O", 0.6781, 0.3395, 0.9632], ["Zr", 0.3147, 0.3148, 0.6854], ["O", 0.3826, 0.0939, 0.7697], ["Lu", 0.4262, 0.5085, 0.8133], ["O", 0.0995, 0.1728, 0.9012], ["O", 0.0244, 0.4994, 0.9619], ["O", 0.4963, 0.3701, 0.7119], ["O", 0.5633, 0.7666, 0.913], ["O", 0.9603, 0.2104, 0.7195], ["O", 0.7897, 0.5435, 0.8413], ["O", 0.3434, 0.6789, 0.9627], ["O", 0.1637, 0.3284, 0.6556], ["O", 0.6688, 0.3106, 0.7752], ["Lu", 0.3961, 0.8845, 0.7509], ["O", 0.3312, 0.1701, 0.6552], ["O", 0.8882, 0.1462, 0.8433], ["O", 0.3311, 0.7975, 0.8943], ["O", 0.9955, 0.0126, 0.9634], ["O", 0.6588, 0.6695, 0.7017], ["O", 0.5138, 0.4919, 0.961], ["O", 0.1606, 0.8412, 0.6553], ["O", 0.2256, 0.13, 0.7104], ["O", 0.8511, 0.1864, 0.6576], ["O", 0.5914, 0.033, 0.7853], ["O", 0.2255, 0.3453, 0.8445], ["Lu", 0.0709, 0.2484, 0.8098], ["Zr", 0.5215, 0.161, 0.8075], ["O", 0.4824, 0.522, 0.8665], ["O", 0.8773, 0.8183, 0.9059], ["O", 0.4775, 0.4868, 0.6576], ["Lu", 0.7578, 0.5453, 0.792], ["Lu", 0.4134, 0.0037, 0.8735], ["Lu", 0.7144, 0.5036, 0.694], ["O", 0.8924, 0.3368, 0.9045], ["O", 0.4664, 0.9966, 0.656], ["O", 0.6244, 0.2353, 0.851], ["O", 0.4519, 0.7159, 0.8203], ["Lu", 0.8461, 0.8487, 0.6787], ["O", 0.0125, 0.0107, 0.6547], ["O", 0.785, 0.5757, 0.741], ["O", 0.9768, 0.7299, 0.7875], ["Zr", 0.2175, 0.6573, 0.9281], ["Zr", 0.0008, 0.2476, 0.9309], ["Zr", 0.2801, 0.3529, 0.8864], ["O", 0.5097, 0.7854, 0.7312], ["O", 0.8478, 0.6698, 0.9617], ["O", 0.4757, 0.0598, 0.713]]}, "definitions": "The barrier for holes is the channel's valence edge less the insulator's, and that for electrons is the insulator's conduction edge less the channel's. By our own rule, the glass's valence edge passes over one filled level for every 20 anions, which in oxides usually puts it 0.2 to 0.7 eV under the highest, and with nitrogen can put it further. Its conduction edge passes over up to as many empty levels that are spread over fewer than ten atoms.", "run_times": ["r²SCAN and HSE06 on the channel's crystal (8 atoms): 8 s on 16 vCPUs (Intel Xeon).", "melt, quench and vibrations of the glass with PET-MAD, 6 runs (98 atoms): 1,719 to 1,880 s each on 4 vCPUs (AMD EPYC).", "r²SCAN relaxation of the glass in the DFT code, 6 runs (98 atoms): 248 to 1,108 s each on 16 vCPUs (AMD EPYC, Intel Xeon).", "levels of the glass in the DFT code, once with HSE06 and twice with dielectric-dependent PBE0, 6 runs (98 atoms): 368 to 1,515 s each on 16 vCPUs (AMD EPYC, Intel Xeon).", "melt and quench of the insulator on the channel with PET-MAD, 10 runs (270 atoms): 746 to 1,588 s each on 16 vCPUs (AMD EPYC, Intel Xeon).", "r²SCAN relaxation of the stack in the DFT code, 10 runs (366 atoms): 353 to 1,297 s each on 16 vCPUs (Intel Xeon)."]}